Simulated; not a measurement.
{"formula": "CaRhF6", "space_group": "R-3", "property": "orbital make-up of the electronic states", "method": {"name": "r²SCAN, with Löwdin's projections of the states", "program": "our DFT code", "known_error": "In our tests on 61 crystals, our DFT code and VASP agreed within 0.05 eV on a centre and 1 point on a share nine times in ten, but another choice of orbitals often changes a share by 10 to 60% of itself, and typically moves a centre by 0.1 eV, or by 0.3 for an early metal's d and 0.7 for a metal's p."}, "notes": ["Our DFT code projects the states on free atoms' orbitals, made orthogonal by Löwdin's method, and our own script averages over energy, so counts and shares are approximate.", "A shell's centre is the mean energy of the middle 80% of its filled states, over all its element's atoms, and its marks are the means around their 10% and 90% points. Its count includes its share of the bonds, so a formally empty shell has one too.", "What a shell has below the lowest energy that is counted, as in the 2s bands of N, O and F, is left out, so its count can be short.", "Energies are from the valence-band top, and states are counted down to −12 eV. A shell may have gaps between its marks, so its centre is a mean and needn't be a level. Weight in a distant band can pull a mark far out, and the centre too.", "The shares of the highest filled and the lowest empty state are means over any states that are degenerate with them. Those within 0.3 eV can differ, since a flatter band nearby can outweigh that state.", "The rest of the states lies in shells that aren't named, such as most elements' outer s, or in no orbital, as between the atoms. Most metals' empty p shells aren't projected on, so their neighbours' counts and shares take in part of that weight.", "The empty d shell of Ca is projected on for the shares, and not for the counts.", "The d shell of Ca is wide enough to take in part of the neighbours' states, so its weight in the filled states can be too high.", "The remaining notes are on the crystal's structure and ground state.", "r²SCAN can choose the wrong magnetic order, or give one to a crystal that really has none."], "caution": "The crystal's structure or ground state is in some doubt; see the notes after the results.", "values": {"filled_shells": {"Rh 4d": {"electrons_per_atom": 6.6, "centre_eV": -3.31, "lower_mark_eV": -6.4, "upper_mark_eV": -0.1}, "F 2p": {"electrons_per_atom": 5.6, "centre_eV": -3.66, "lower_mark_eV": -5.7, "upper_mark_eV": -2.1}}, "shares_within_0.3_eV_of_the_valence_band_top_percent": {"Rh 4d": 63, "F 2p": 35, "Ca 3d": 1, "the rest": 2}, "shares_within_0.3_eV_of_the_conduction_band_bottom_percent": {"Rh 4d": 68, "F 2p": 30, "Ca 3d": 1, "the rest": 1}, "shares_of_the_highest_filled_state_percent": {"Rh 4d": 61, "F 2p": 38, "the rest": 1}, "shares_of_the_lowest_empty_state_percent": {"Rh 4d": 71, "F 2p": 25, "Ca 3d": 2, "the rest": 1}, "other_spins_edge_below_the_valence_band_top_eV": 0.34, "other_spins_edge_above_the_conduction_band_bottom_eV": 2.34, "top_and_bottom_have_opposite_spins": false}, "structure": {"cell": {"a": 5.253, "c": 14.627}, "sites": [["Ca", "3a", 0, 0, 0], ["Rh", "3b", 0, 0, 0.5], ["F", "18f", -0.0042, 0.2928, 0.4231]], "relaxed_in": "r²SCAN", "starting_structure": "a calculated one from the Materials Project"}, "ground_state": {"method": "r²SCAN", "program": "our DFT code", "energy_above_hull_meV_per_atom": 0, "magnetic_order": "ferromagnetic", "kind_of_order_is_decided_in_this_method": false}, "notes_on_the_results": {"notes": ["The remaining notes are on the crystal's structure and ground state.", "Learned potentials relaxed some other structures of this formula and put them higher, and DFT didn't calculate them, so one may still be lower.", "The magnetic order is undecided, since the lowest states are too close to rank with confidence.", "The gap depends on the order: in r²SCAN and on the same k-points, another state, with opposed spins and no net moment, has a gap that is 0.12 eV wider.", "Without a U, the gap in r²SCAN of a compound with moments on an open d shell can be several times too narrow.", "The ground state leaves out spin–orbit coupling, which is strong on Rh, and can change or remove the moments, and with them the order and any gap."]}, "run_times": {"this_property": ["Our DFT code, r²SCAN single point with density of states, 2 runs (8 atoms, 7×7×7 k-mesh, 13×13×13 k-mesh for the density of states, spin-polarised): 27 s each on 16 vCPUs (AMD EPYC).", "Of these, the runs added for the analysis of the shells used 7.2 vCPU-minutes.", "Of these, the runs added for the analysis of the band edges used 7.2 vCPU-minutes."]}}